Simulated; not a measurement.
{"property": "how strain changes a hop's barrier", "host": "zinc-blende GaSb", "formula": "GaSb", "defect": "Al on a site of Ga paired with a vacancy of Ga", "symbol": "Al_Ga–v_Ga", "method": "Plane-wave PAW DFT, in a supercell of 256 sites with one k-point away from Γ, Gaussian smearing of 0.01 eV and no symmetry, at 0 K and without vibrations, dispersion or spin–orbit coupling. The starts are the lowest form and the highest saddle of the lowest path for long-range travel that a search with elastic bands had found in r²SCAN, without strain and with an older build. That path keeps the vacancy within 6.0 Å of the guest. r²SCAN relaxed the atoms to 0.005 eV/Å without strain, and to 0.01 at each strain of the series. The saddle, to twice those forces, came from a minimum-mode search that tested its curvature and order once but not its ends, and was mostly followed by relaxations across that mode and our own Newton steps along it. HSE06 and PBEsol each moved the atoms again, without strain. Each method has its own lattice and elastic constants, and its cutoff's middle is 450 eV in r²SCAN, 390 eV in HSE06 and 390 eV in PBEsol. Each relaxed cell was searched for lower electronic states. A strained one starts from the unstrained structure and magnetic order, so another form may come lower under strain. Dipoles come from the stress less the perfect supercell's, averaged over the defect's own symmetry. Charged formation energies have Kumagai and Oba's correction, with r²SCAN's static permittivity and its slope in the strain. Their dipoles take the band edge's own slope, in place of the program's estimated offset. A barrier is a plain difference of energies.", "known_error": "This kind missed its check against measurements. The main methods missed five measured migration volumes, all small, by 93% of their mean size on average. Only one was in a host with a gap, germanium, where r²SCAN has the right sign but over twice the size. No saddle's anisotropy was checked. A migration volume can depend on the supercell's size, mostly in oxides and Ge. In r²SCAN a larger supercell changed 13 of 77 migration volumes by over 10% and 0.5 Å³, with a median of 19% among those. Ten of them were among the 32 in oxides, and two among the five in Ge.", "definitions": "Strain and stress are positive in tension. The conventional cell's a lies along x and its b in the plane of x and y, and tensors are listed as xx, yy, zz, yz, xz and xy. The elastic dipole is minus the formation energy's slope in the strain, with the atoms' chemical potentials fixed. The relaxation volume is that energy's slope in the pressure, where 1 Å³ is 6.24 meV/GPa. It's the crystal's change of volume at a fixed number of sites. An atom's listed neighbours are only its nearest, and may leave out bonds that are over about a tenth longer. So these volumes and the series leave out the new site that a vacancy's atom may take elsewhere, which its formation volume and enthalpy would include. A charged defect's values depend on where its electrons go, and have the Fermi level tied to the valence band's top unless they name the conduction band. Where a strain splits either edge, dipoles and slopes take its mean. The barrier is the saddle's energy over the lowest form's, which needn't lie beside it, and leaves out the defect's formation. The migration dipole is the saddle's less the mean over the lowest form's orientations, and a positive migration volume means that pressure raises the barrier. Under biaxial strain the crystal is a film on the named plane with a free face, and under uniaxial stress a bar along the named direction with free sides, both by linear elasticity. Slopes are for the printed orientation under each equivalent plane or direction. The series takes at each sign the one that lowers the energy most, as if the defect could turn, and does so for the form and the saddle separately, so it gives the easiest copy of this hop, which needn't be enough for long-range travel. The barrier's slopes hold only while a strain splits the lowest form's orientations by less than kT.", "notes": ["Another saddle on the path lay within 0.15 eV of this one, and could become the highest under strain.", "This charge needn't be the stable one at a given Fermi level."], "host_crystal": {"space_group": "F-43m", "a_b_c_Å": {"r²SCAN": [6.132, 6.132, 6.132], "HSE06": [6.141, 6.141, 6.141], "PBEsol": [6.111, 6.111, 6.111]}, "volume_per_atom_Å3": {"r²SCAN": 28.82, "HSE06": 28.94, "PBEsol": 28.53}, "bulk_modulus_GPa": {"r²SCAN": 54, "HSE06": 54, "PBEsol": 48}, "elastic_constants_in_r²SCAN_GPa": {"C11": 87, "C12": 37, "C44": 44}, "band_gap_eV": {"r²SCAN": 0.42, "HSE06": 0.73}, "gap_under_pressure_meV_per_GPa": {"r²SCAN": 141.1, "HSE06": 153.1}}, "lowest_form": {"charge": -3, "net_spin_μB": 0, "structure_in_r²SCAN": {"point_group_within_0.04_Å": "m", "in_words": "One Al has 4 Sb at 2.65 to 2.69 Å, and lies on a site of Ga, which in the perfect crystal has 4 neighbours at a mean 2.65 Å. A site of Ga, which in the perfect crystal has 4 neighbours at a mean 2.65 Å, is empty, with 4 Sb at 2.33 to 2.34 Å from its middle. The host's other largest moves are Sb by 0.33 Å, Sb by 0.33 Å, Sb by 0.33 Å and Sb by 0.32 Å.", "nearest_atoms_Å": ["Al -1.50 -1.50 -0.04", "Sb 0.15 2.84 1.39", "Sb 2.84 2.84 -1.29", "Sb 2.84 0.15 1.39", "Sb 0.15 0.15 -1.32", "Sb -3.09 -3.09 -1.49", "Sb -3.06 -0.02 1.58", "Sb -0.02 -3.06 1.58"]}, "Bader_charges_and_volumes_in_r²SCAN": "Al +1.77 e and 10.6 Å³; the perfect host's Ga +0.38 e and 20.9 Å³; the perfect host's Sb -0.38 e and 36.8 Å³", "elastic_dipole_eV": {"r²SCAN": [-6.4, -6.4, -6.5, 0.1, 0.1, 0.0], "HSE06": [-6.6, -6.6, -6.7, 0.1, 0.1, 0.0]}, "relaxation_volume_Å3": {"r²SCAN": -19.2, "HSE06": -19.9}, "relaxation_volume_with_the_Fermi_level_at_the_conduction_band_Å3": {"r²SCAN": -87.0, "HSE06": -93.4}}, "saddle": {"charge": -3, "net_spin_μB": 0, "structure_in_r²SCAN": {"point_group_within_0.04_Å": "1", "in_words": "One Al has 4 Sb at 2.63 to 2.72 Å, and lies 0.18 Å from a site of Ga, which in the perfect crystal has 4 neighbours at a mean 2.65 Å. One Ga lies between the sites, with 1 Sb at 2.57 Å and 2 Sb at 2.87 Å. A site of Ga, which in the perfect crystal has 4 neighbours at a mean 2.65 Å, is empty, with 1 Sb at 2.26 Å, 2 Sb at 2.46 Å and 1 Sb at 3.42 Å from its middle. A site of Ga, which in the perfect crystal has 4 neighbours at a mean 2.65 Å, is empty, with 4 Sb at 2.31 to 2.58 Å from its middle. The host's other largest moves are Sb by 0.77 Å, Sb by 0.39 Å and Sb by 0.35 Å.", "nearest_atoms_Å": ["Al -1.15 -2.23 -1.29", "Ga 0.27 0.33 0.53", "Sb 3.27 2.29 -2.44", "Sb -2.44 2.25 3.26", "Sb -0.04 2.87 0.84", "Sb 3.26 -0.50 0.36", "Sb 0.46 -0.49 -2.47", "Sb 0.49 -0.59 3.23", "Sb -2.44 -0.58 0.33", "Sb -2.69 -3.77 -2.76", "Sb 0.46 -3.65 0.38"]}, "Bader_charges_and_volumes_in_r²SCAN": "Al +1.80 e and 10.0 Å³; Ga +0.41 e and 20.4 Å³", "elastic_dipole_eV": {"r²SCAN": [-8.1, -2.3, -8.1, 0.0, 1.9, -0.1], "HSE06": [-8.4, -2.8, -8.4, -0.2, 1.7, 0.1]}, "relaxation_volume_Å3": {"r²SCAN": -18.4, "HSE06": -19.5}, "relaxation_volume_with_the_Fermi_level_at_the_conduction_band_Å3": {"r²SCAN": -86.2, "HSE06": -93.1}}, "hop": {"largest_moves_between_its_ends": "Ga by (2.9, 0.0, -2.9) Å", "barrier_eV": {"r²SCAN": 1.83, "HSE06": 1.87, "PBEsol": 1.56}, "migration_dipole_eV": {"r²SCAN": [-1.6, 4.2, -1.7, 0.0, 1.9, -0.1], "HSE06": [-1.7, 3.9, -1.8, -0.2, 1.7, 0.1], "PBEsol": [-1.4, 3.3, -1.5, 0.0, 2.5, 0.0]}, "migration_volume_Å3": {"r²SCAN": 0.8, "HSE06": 0.4, "PBEsol": 0.6}, "slopes_of_the_barrier": {"meV_per_%_of_biaxial_strain": {"(0 0 1), (1 0 0)": {"r²SCAN": -39, "HSE06": -36, "PBEsol": -32}, "(0 1 0)": {"r²SCAN": 69, "HSE06": 68, "PBEsol": 60}}, "meV_per_%_of_strain_under_uniaxial_stress": {"[1 1 0], [0 1 -1]": {"r²SCAN": -18, "HSE06": -19, "PBEsol": -16}, "[1 -1 0], [0 1 1]": {"r²SCAN": -20, "HSE06": -16, "PBEsol": -16}, "[1 0 -1]": {"r²SCAN": 53, "HSE06": 51, "PBEsol": 54}, "[1 0 1]": {"r²SCAN": 14, "HSE06": 15, "PBEsol": 3}}}, "classical_rates_with_an_assumed_prefactor_of_1e13_per_s": {"at_400_°C": {"log10_of_hops_per_s": {"r²SCAN": -0.7, "HSE06": -1.0, "PBEsol": 1.3}, "factor_at_1_GPa_of_pressure": {"r²SCAN": 0.91, "HSE06": 0.96, "PBEsol": 0.94}, "range_of_the_methods_in_decades": 2.3}}}, "agreement_of_the_methods": "Each of the defect's volumes and slopes has 2 to 3 methods. Of the 11 that aren't close to zero, they agree on every sign, and their range is a median 13% of the largest size.", "series_in_r²SCAN": {"hydrostatic_pressure": {"volume_change_%": [-1.5, 0.0, 1.5], "pressure_GPa": [0.83, 0.0, -0.77], "lowest_form": {"mean_distance_from_Al_to_its_4_nearest_Sb_Å": [2.668, 2.68, 2.692], "mean_distance_from_an_empty_site_of_Ga_to_its_neighbours_Å": [2.298, 2.329, 2.362]}, "saddle": {"mean_distance_from_Al_to_its_4_nearest_Sb_Å": [2.65, 2.659, 2.669], "mean_distance_from_an_empty_site_of_Ga_to_its_neighbours_less_any_that_has_left_its_site_Å": [2.54, 2.564, 2.589]}, "barrier_eV": [1.837, 1.835, 1.829]}, "biaxial_strain_on_(0 0 1)_unless_another_is_named": {"strain_%": [-2.0, -1.0, 0.0, 1.0, 2.0], "stress_GPa": [-1.99, -0.96, 0.0, 0.89, 1.71], "volume_change_per_unit_strain": 1.15, "lowest_form": {"plane": ["(0 1 0)", "(0 1 0)", null, "(0 0 1)", "(0 0 1)"], "mean_distance_from_Al_to_its_4_nearest_Sb_Å": [2.661, 2.67, 2.68, 2.688, 2.696], "mean_distance_from_an_empty_site_of_Ga_to_its_neighbours_Å": [2.283, 2.305, 2.329, 2.353, 2.381]}, "saddle": {"plane": ["(0 1 0)", "(0 1 0)", null, "(0 0 1)", "(0 0 1)"], "mean_distance_from_Al_to_its_4_nearest_Sb_Å": [2.645, 2.652, 2.659, 2.665, 2.673], "mean_distance_from_an_empty_site_of_Ga_to_its_neighbours_less_any_that_has_left_its_site_Å": [2.53, 2.546, 2.564, 2.585, 2.606]}, "barrier_eV": [1.691, 1.764, 1.835, 1.781, 1.7]}, "uniaxial_stress_along_[1 1 0]_unless_another_is_named": {"strain_%": [-1.0, 0.0, 1.0], "stress_GPa": [-0.92, 0.0, 0.87], "volume_change_per_unit_strain": 0.56, "lowest_form": {"direction": ["[1 0 -1]", null, "[1 1 0]"], "mean_distance_from_Al_to_its_4_nearest_Sb_Å": [2.675, 2.68, 2.683], "mean_distance_from_an_empty_site_of_Ga_to_its_neighbours_Å": [2.318, 2.329, 2.34]}, "saddle": {"direction": ["[1 0 -1]", null, "[1 -1 0]"], "mean_distance_from_Al_to_its_4_nearest_Sb_Å": [2.657, 2.659, 2.663], "mean_distance_from_an_empty_site_of_Ga_to_its_neighbours_less_any_that_has_left_its_site_Å": [2.553, 2.564, 2.574]}, "barrier_eV": [1.781, 1.835, 1.809]}}, "run_times": ["r²SCAN relaxation and search for lower states of the perfect supercell, in the DFT code (256 atoms): 336 s on 32 vCPUs (Intel Xeon).", "r²SCAN relaxation and search for lower states, in the DFT code (255 atoms): 658 s on 32 vCPUs (AMD EPYC 9755).", "r²SCAN relaxations and searches for lower states under strain of the perfect supercell, in the DFT code, 6 runs (256 atoms): 1,083 to 1,959 s each on 32 vCPUs (AMD EPYC 9755).", "r²SCAN relaxations and searches for lower states under strain, in the DFT code (255 atoms): 5,593 s on 32 vCPUs (AMD EPYC 9755).", "r²SCAN saddle search and search for lower states, in the DFT code (255 atoms): 3,653 s on 32 vCPUs (AMD EPYC 9755).", "r²SCAN saddle searches and searches for lower states under strain, in the DFT code (255 atoms): 9,509 s on 32 vCPUs (Intel Xeon 6975P-C).", "HSE06 relaxation and search for lower states of the perfect supercell, in the DFT code (256 atoms): 101 s on one H100.", "HSE06 relaxation and search for lower states, in the DFT code (255 atoms): 104 s on one H100.", "HSE06 saddle search and search for lower states, in the DFT code (255 atoms): 125 s on one H100.", "PBEsol relaxation and search for lower states of the perfect supercell, in the DFT code (256 atoms): 371 s on 32 vCPUs (AMD EPYC 9755).", "PBEsol relaxation and search for lower states, in the DFT code (255 atoms): 362 s on 32 vCPUs (Intel Xeon 6975P-C).", "PBEsol saddle search and search for lower states, in the DFT code (255 atoms): 806 s on 32 vCPUs (Intel Xeon 6975P-C)."]}